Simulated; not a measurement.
{"formula": "Pt4Si", "space_group": "P4/nmm", "property": "surface energy and work function", "of": {"face": "(1 0 0)", "termination": "Pt4Si, with Pt4Si at 1.97 Å beneath it as cut"}, "method": {"name": "r²SCAN on a slab", "program": "dft", "known_error": "In our r²SCAN tests, work functions were 0.2 eV too low on average and up to 0.7 (37 faces of 16 crystals), and five elements' mean surface energies within 21% of measurement; compounds' are untested."}, "notes": ["The surface stress is rough: in our test on one face of a metal, it went from 0.8 to 1.9 N/m with the mesh and the thickness.", "The cut breaks 30.8 Pt–Pt (2.79 to 2.86 Å) and 10.3 Pt–Si (2.41 to 2.47 Å) bonds per nm², for the two new faces together.", "The slab is bare and stoichiometric. A learned potential (PET-OMat) chose its cut and starting positions, from which r²SCAN relaxed it. A reconstruction may have been missed, and no other thickness was tried.", "The values leave out spin–orbit coupling."], "structure": {"origin_choice": 2, "cell": {"a": 3.949, "c": 9.865}, "sites": [["Pt", "2a", 0.75, 0.25, 0], ["Pt", "2c", 0.25, 0.25, 0.4996], ["Pt", "4f", 0.75, 0.25, 0.2901], ["Si", "2c", 0.25, 0.25, 0.1497]], "relaxed_in": "r²SCAN", "starting_structure": "a calculated one, made by putting other elements into a structure from the Materials Project or the Crystallography Open Database and relaxing it with the learned potential PET-OMat", "slab": {"atoms": 30, "thickness_A": 11.8, "surface_cell": {"a": 3.95, "b": 9.87, "gamma": 90.0}}}, "values": {"surface_energy_J_per_m2": 1.84, "work_function_eV": 5.34, "tensile_surface_stress_averaged_over_directions_N_per_m": 2.1, "outer_atoms_move_out_from_slab_middle_A": {"Pt": {"least": -0.16, "greatest": 0.01}, "Si": 0.05}}, "ground_state": {"method": "r²SCAN", "program": "dft", "energy_above_hull_meV_per_atom": 4, "magnetic_order": "none"}, "run_times": {"this_property": ["The learned potential PET-OMat, first guess at the structure, which DFT may not use (10 atoms): 8 s on 4 vCPUs (Intel Xeon).", "The learned potential PET-OMat, screening and relaxations of candidate slabs, 3 runs (at most 112 atoms): from 34 s (1 face) to 3.4 min (12 faces) on 16 vCPUs (AMD EPYC), summing to 4.9 min.", "r²SCAN relaxation in a fixed cell (50 atoms, 21 k-points, cell with vacuum, 5 steps): 84 s on 16 vCPUs (AMD EPYC).", "r²SCAN single point, 2 runs: 2.4 min (10 atoms, 1,550 k-points) and 3.2 min (50 atoms, 50 k-points, cell with vacuum) on 4 vCPUs.", "r²SCAN single point (20 atoms, 700 k-points): 23 s on 16 vCPUs (AMD EPYC).", "r²SCAN relaxation in a fixed cell, 3 runs (cell with vacuum): from 16 s (20 atoms, 100 k-points, 4 steps) to 35 s (30 atoms, 40 k-points, 5 steps) on 16 vCPUs (AMD EPYC), summing to 84 s.", "r²SCAN single point, 5 runs: from 10 s (10 atoms, 1,372 k-points) to 42 s (40 atoms, 100 k-points, cell with vacuum) on 16 vCPUs (AMD EPYC), summing to 2.0 min.", "Together these used 3.1 vCPU-hours.", "These runs were for 4 cuts of its faces together."]}}